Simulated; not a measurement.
{"formula": "YRh4In3", "space_group": "R-3m", "property": "electric field gradients and quadrupole couplings", "method": {"name": "r²SCAN", "program": "dft", "known_error": "In our tests on 74 crystals, 83 quadrupole couplings of various elements lay typically 10% from the measured ones, and within 25% four times in five, though small ones can be far off."}, "notes": ["The gradients are for atoms at rest. Vzz is the tensor's principal value of largest size. A coupling is the size of eQVzz/h, for the isotope's tabulated quadrupole moment Q (Stone, IAEA, INDC(NDS)-0833, 2021). A site's number counts its element's sites in the structure's order.", "Spin–orbit coupling is left out, which can move the gradients at and beside In. In our tests it moved some heavy elements' by next to nothing, and Bi's in Bi₂Se₃ by over half."], "caution": "Some of these results are doubtful; see the notes after them.", "structure": {"cell": {"a": 4.604, "c": 22.492}, "sites": [["Y", "3a", 0, 0, 0], ["Rh", "6c", 0, 0, 0.1278], ["Rh", "6c", 0, 0, 0.3798], ["In", "3b", 0, 0, 0.5], ["In", "6c", 0, 0, 0.2507]], "relaxed_in": "r²SCAN", "starting_structure": "a calculated one from the Alexandria database"}, "values": {"sites": {"Y": {"Vzz_1e21_V_per_m2": -0.15, "asymmetry": 0.0}, "Rh1": {"Vzz_1e21_V_per_m2": 2.8, "asymmetry": 0.0}, "Rh2": {"Vzz_1e21_V_per_m2": -1.45, "asymmetry": 0.0}, "In1": {"Vzz_1e21_V_per_m2": -2.82, "asymmetry": 0.0, "Vzz_axis": "along c (towards a neighbouring Rh)", "isotope": "115In", "quadrupole_coupling_size_MHz": 52.7, "highest_NQR_line_MHz": 8.79}, "In2": {"Vzz_1e21_V_per_m2": 1.2, "asymmetry": 0.0, "Vzz_axis": "along c (towards a neighbouring Rh)", "isotope": "115In", "quadrupole_coupling_size_MHz": 22.4, "highest_NQR_line_MHz": 3.74}}}, "ground_state": {"method": "r²SCAN", "program": "dft", "energy_above_hull_meV_per_atom": 12, "magnetic_order": "none"}, "notes_on_the_results": {"notes": ["By Löwdin's projections, In1's p orbital along the axis of Vzz holds 0.72 electrons, and the two across it 0.71 each on average; In2's p orbital along the axis of Vzz holds 0.72 electrons, and the two across it 0.72 each on average. These counts move charge from anions to cations, so they compare only between sites with like neighbours, and to about 0.03 electron. In our tests an imbalance of under 0.2 electron followed the gradient poorly.", "At Y, Rh1 and Rh2, a coarser mesh of k-points may change the gradient by up to a quarter, or by 0.04 × 10²¹ V/m² where it is small.", "The remaining notes are on the crystal's structure and ground state.", "The crystal lies 12 meV per atom above another structure of this formula, one built by analogy with a form of HoRh₄In₃, in space group P4/mmm."]}, "run_times": {"this_property": ["r²SCAN single point with electric field gradients (8 atoms, 2,916 k-points): 13 s on 16 vCPUs (AMD EPYC).", "r²SCAN single point with electric field gradients (8 atoms, 1,372 k-points): 24 s on 4 vCPUs (AMD EPYC).", "r²SCAN single point (8 atoms, 864 k-points): 26 s on 4 vCPUs (AMD EPYC).", "Together these used 6.8 vCPU-minutes."]}}